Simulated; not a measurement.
{"molecule": "O3", "what": "The cross section and rate for the ionisation of ozone by electrons, with its polarisability, in the gas", "formula": "O3", "smiles": "[O-][O+]=O", "about": "Each species is calculated as one molecule in vacuum, in its lowest form found. Molecules are chosen to fill series, and some have never been made.", "method": {"structure": "The lowest form found of the neutral, a singlet, from starts that the learned potential OrbMol-v2 proposed. It was relaxed in ωB97X-D3(BJ), in PySCF.", "cross_section": "The binary-encounter-Bethe (BEB) model of Kim and Rudd (Phys. Rev. A 50, 3954), a formula with no fitted constant, on the binding and kinetic energies of Hartree–Fock orbitals from PySCF 2.15.1. Those are in def2-TZVP. The level with the largest share (89%) of the orbital that ωB97X-D3(BJ)'s ion lacks is moved to ωB97M-V's vertical ionisation energy, as is any that lies above that, and the others keep Hartree–Fock's energies, which are often too deep. The rates depend strongly on those levels, so they're rougher than the peak. It's the total over all the ions that a collision gives, but leaves out excitation followed by autoionisation. Orbitals of like energies are listed together.", "on_G₀W₀'s_levels": "The same sum, on ωB97X-D3(BJ)'s orbitals in that basis, with their binding energies from PySCF's G₀W₀ (density-fitted, by analytic continuation), and with no level moved. Each estimates a band of the photoelectron spectrum, without spin–orbit coupling, though beyond about 20 eV a real band often breaks up into satellites. Levels that DFT puts deeper than 40 eV only keep DFT's energies, and are marked so. A level's make-up is Löwdin's, in the free atoms' orbitals. Each spin has levels of its own, which only roughly stand for the ion's multiplets.", "dipole_and_polarisability": "ωB97M-V without its VV10 term, in PySCF, with all electrons in x2c-TZVPPall and diffuse functions. The polarisability is the electronic part alone, from the dipole in small static fields."}, "checks_against_measurements": ["On 13 measured peak cross sections of main-group molecules (etchants, CO2 and halides of Si, Ga, Ge and Sn), BEB on Hartree–Fock's levels is off by a mean of 1.54 Å² (20.6%), and it misses the limits that were set beforehand (20% in values, 50% in their differences, and 85% of those with the right sign). Its mean signed error is -9.8%, and its largest is 3.71 Å². Its differences between related molecules are 38% off, and 10 of the 11 that are clearly not zero have the right sign. On those 13, BEB on G₀W₀'s levels is off by 22.7%, and misses the limits too. On 7 more (alcohols, oxides of nitrogen and C2H2), which are too few to judge, the two are off by 12.5% and 20.6%, or 16.1% and 19.5% with a rough value for SiMe4.", "The rates, and the cross sections away from the peak, aren't checked.", "On 240 measured photoelectron bands up to 20 eV, of 50 small closed-shell molecules with no metal (matched in order), G₀W₀ is off by a mean of 0.24 eV (1.6%) and at most 1.0 eV, which passes the limit of 3% that was set beforehand. On 58 measured first bands of closed shells, many with heavy atoms, G₀W₀ is off by a mean of 0.15 eV (1.3%) and at most 0.5 eV, which passes the limit of 3% that was set beforehand. Radicals' aren't checked.", "On 16 measured polarisabilities (of hydrides, halides, three metallocenes and OsO4), ωB97M-V is off by a mean of 0.31 Å³ (3.6%), which passes the limit of 6% that was set beforehand, as do its trends. Its mean signed error is -2.2%, and its largest is 0.93 Å³. Its differences between related molecules are 11% off, and 23 of the 23 that are clearly not zero have the right sign."], "doubts": ["Some of these results are doubtful; see the notes after them."], "vertical_ionisation_energy_eV": {"ωB97M-V": 12.71, "PBE0-D3(BJ)": 12.66, "r²SCAN-D4": 12.56, "B2GP-PLYP-D3(BJ)": 12.69, "CCSD(T)": 12.72}, "Hartree–Fock_orbitals_[binding_eV,kinetic_eV,electrons]": [[14.4, 74.4, 2, "moved to the ionisation energy"], [15.6, 74.7, 4], [21.1, 71.8, 2], [21.7, 64.5, 2], [22.3, 63.0, 2], [28.9, 90.2, 2], [38.6, 81.7, 2], [46.8, 75.3, 2], [564.0, 794.6, 6]], "BEB_cross_section_Å²": {"15 eV": 0.1, "20 eV": 0.551, "30 eV": 1.62, "50 eV": 2.94, "70 eV": 3.53, "100 eV": 3.81, "200 eV": 3.49, "500 eV": 2.3, "1000 eV": 1.46}, "its_peak": {"eV": 112, "Å²": 3.82}, "BEB_rate_coefficient_for_Maxwellian_electrons_m³_per_s": {"kT = 2 eV": {"value": 1.6e-17, "with_the_methods'_highest_and_lowest_ionisation_energies": [1.6e-17, 1.7e-17]}, "kT = 3 eV": {"value": 2.1e-16, "with_the_methods'_highest_and_lowest_ionisation_energies": [2.1e-16, 2.2e-16]}, "kT = 5 eV": {"value": 2.1e-15, "with_the_methods'_highest_and_lowest_ionisation_energies": [2.1e-15, 2.2e-15]}, "kT = 10 eV": {"value": 1.6e-14, "with_the_methods'_highest_and_lowest_ionisation_energies": [1.6e-14, 1.6e-14]}}, "on_G₀W₀'s_levels": {"G₀W₀_levels_[binding_eV,kinetic_eV,electrons,make-up]": [[13.0, 74.1, 2, "95% O 2p"], [13.4, 74.6, 2, "98% O 2p"], [13.8, 72.4, 2, "100% O 2p"], [19.7, 61.3, 2, "99% O 2p"], [19.9, 71.9, 4, "78% O 2p, 20% O 2s"], [25.4, 93.6, 2, "75% O 2s, 25% O 2p"], [33.2, 81.2, 2, "64% O 2s, 35% O 2p"], [40.7, 76.9, 2, "80% O 2s", "DFT's"], [527.7, 793.9, 6, "100% O 1s", "DFT's"]], "BEB_cross_section_Å²": {"15 eV": 0.19, "20 eV": 0.777, "30 eV": 2.09, "50 eV": 3.57, "70 eV": 4.18, "100 eV": 4.43, "200 eV": 3.99, "500 eV": 2.59, "1000 eV": 1.64}, "its_peak": {"eV": 106, "Å²": 4.44}, "BEB_rate_coefficient_for_Maxwellian_electrons_m³_per_s": {"kT = 2 eV": 2.5e-17, "kT = 3 eV": 3.2e-16, "kT = 5 eV": 2.9e-15, "kT = 10 eV": 2e-14}, "agreement": "Its first level, at 12.96 eV, is 2% above ωB97M-V's vertical ionisation energy. Its peak is 16% above that on Hartree–Fock's levels, and its rate at kT = 3 eV is 48% above theirs."}, "in_ωB97M-V": {"dipole_moment_D": 0.57, "mean_polarisability_Å³": 2.76}, "atoms_in_ωB97X-D3(BJ)_Å": "O 0.000 0.000 0.000; O -1.073 0.674 -0.050; O -2.146 0.000 -0.017", "notes_on_the_results": {"doubts": ["In ωB97M-V, O3 is a mixture of spins (⟨S²⟩ is 0.43, against 0.00 for a pure singlet), and no energy is corrected for that.", "In ωB97M-V, O3⁺ at the neutral's structure is a mixture of spins (⟨S²⟩ is 1.14, against 0.75 for a pure doublet), and no energy is corrected for that."]}, "run_times": ["ωB97X-D3(BJ) relaxations of a neutral species, with its vibrations, and its single points in four functionals and with spin–orbit coupling, and its ions at that structure, its Hartree–Fock orbitals and its dipole in small fields, in PySCF (3 atoms): 90 s on 4 vCPUs (AMD EPYC).", "ωB97X-D3(BJ) single points of a neutral and its cation, with the neutral's Hartree–Fock orbitals and G0W0 levels, in PySCF (3 atoms): 25 s on 4 vCPUs (AMD EPYC)."]}